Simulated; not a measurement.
{"material": "amorphous SiO₂/largely crystalline HfO₂ with an oxide layer of 75% Y and 25% Ta", "family": "dipole layers between amorphous silica and largely crystalline hafnia", "design": {"dopant": "Y", "codopant": "Ta", "share": 25}, "added_cations_1e14_per_cm2": {"Ta": 1.81, "Y": 5.44}, "method": "Learned potentials made this structure. NEP89 quenched the two films, and PET-MAD relaxed them, and then, with every mass set to 25 u, melted the middle of the stack at 5000 K, held it at 3200 K for 4.5 ps, cooled it to 1400 K in 9 ps and then to 100 K, and relaxed it. r²SCAN at 500 eV (PAW, Γ point, dipole correction) then relaxed it for up to 12 steps, towards 0.12 eV/Å. Atoms tagged 0 stayed where the potentials put them, and those tagged 2 moved as one body. The undoped stacks' and crystalline oxides' values were calculated beforehand in the DFT code, with the same PAW files. A threshold shift is the vacuum step of a blank, which is the same stack with a layer of HfO₂, less this stack's.", "check_against_measurements": "This method missed its check: for six elements, differences between mean shifts were 0.32 V off, where 0.25 was allowed and predicting no change gives 0.44. That supports a large change's direction, and not its size. The other quantities are unchecked. Measured with Y alone, in other stacks: −0.14 V for 0.1 nm of its oxide, and −0.22 V for 0.7 nm (Zheng et al., IEEE Transactions on Electron Devices, 2022).", "limits": "There is no silicon channel, gate metal or fixed charge, and the layer was put at the interface by hand. The potentials have no explicit long-range electrostatics. PET-MAD's energies favour large dipoles more than r²SCAN's do, so it probably exaggerates differences between layers. The slab's free faces can set its gap. The melt's height is fixed by an assumed volume for each oxide, which the added thickness mostly repeats.", "note": "This is one small glass. Its step scatters from glass to glass by 0.6 to 1.2 V, depending on the layer, so only the mean of many is a prediction. A state's shares are as the DFT code divides it among the atoms, and another division would give other shares.", "zero_of_the_shifts": "The blank only adds HfO₂ to HfO₂, which should shift nothing, yet its vacuum step lies 0.26 ± 0.05 V from that of the stack with no layer, for an unknown cause. So the zero of these shifts is unsure by about that much, and those from the blank were mostly more negative than the measured ones. This layer's mean shift is negative from the blank and positive from the stack with no layer, so the calculation doesn't show which way it moves a threshold.", "threshold_shift_of_all_cells_V": {"mean": -0.205, "standard_error": 0.072, "cells": 128, "mean_from_the_stack_with_no_layer": 0.06}, "r2SCAN": {"vacuum_step_hafnia_less_silica_eV": -1.237, "slab_gap_eV": 4.04, "highest_filled_state_shares": {"Si": 0.01, "O": 0.93, "Hf": 0.03, "Y": 0.03, "Ta": 0.0}, "lowest_empty_state_shares": {"Si": 0.0, "O": 0.37, "Hf": 0.25, "Y": 0.02, "Ta": 0.36}, "threshold_shift_V": -0.616, "largest_force_left_eV_per_angstrom": 0.101, "dopants": {"Ta": {"effective_coordination_number": 4.97, "oxygen_bond_angstrom": 1.951, "share_of_its_oxygens_on_Si": 0.18, "share_of_its_oxygens_on_Hf": 0.55}, "Y": {"effective_coordination_number": 5.06, "oxygen_bond_angstrom": 2.256, "share_of_its_oxygens_on_Si": 0.42, "share_of_its_oxygens_on_Hf": 0.62}}, "Si_O_Si_bridges": 41, "oxygens_on_one_Si": 14, "O_O_bonds": 0}, "structure_from_the_learned_potentials": {"cell_angstrom": [10.5, 10.5, 29.0], "elements": "Si Si Si O O O O O Si O O O O O O O O O Si O Si O O O Si O O O O O Si O Si O O Si Si O Si Si Si O O O Si O O O Si O O Si O Si Si O O O O O O O O Si O O O Si Si O Si Si Hf O O Hf Hf O Hf O O O O O O Hf O Hf O Hf Hf O O Hf Hf O O O O Hf O O Hf O O O O Hf Hf Hf O Hf O O O O O Hf O O O O O Hf O Hf Hf O Hf O O O Hf O Hf O O O O O Hf O O O Y O O O O Ta O Y Y O Y Ta O O O O Y Y O O O O", "tags": "1010001100100101101101001010101101011000111101100110110100011001010110001221222122211212222212121222111211211122111121211121212211112222212111211111111111111111111111", "positions_angstrom": [[3.697, 7.903, 12.666], [5.356, 6.507, 5.7], [5.505, 1.574, 9.037], [4.18, 5.397, 5.539], [1.628, 4.806, 5.468], [1.114, 8.47, 7.634], [4.18, 5.107, 10.048], [2.026, 4.055, 11.812], [8.049, 5.33, 5.912], [6.78, 2.412, 8.365], [9.325, 2.412, 16.119], [6.089, 2.103, 5.848], [2.906, 4.525, 7.764], [8.397, 10.063, 15.413], [0.042, 10.028, 5.836], [8.922, 3.471, 11.614], [6.664, 4.397, 10.246], [6.75, 5.894, 5.107], [3.006, 5.56, 9.007], [6.928, 9.174, 11.605], [1.043, 8.726, 6.042], [5.573, 8.081, 9.56], [2.514, 9.02, 5.483], [9.442, 9.755, 8.168], [0.499, 1.038, 9.389], [4.476, 9.098, 7.386], [1.656, 5.697, 9.886], [7.927, 3.803, 6.42], [2.819, 1.57, 12.58], [8.487, 1.21, 6.617], [8.112, 4.706, 10.875], [9.575, 1.436, 10.073], [0.017, 8.71, 8.792], [7.899, 5.62, 12.192], [3.513, 2.834, 5.826], [2.879, 9.746, 15.291], [9.289, 1.89, 11.616], [0.571, 7.324, 5.382], [4.574, 1.642, 6.2], [4.758, 7.742, 8.22], [1.787, 2.464, 11.711], [5.714, 0.188, 9.856], [4.778, 2.555, 10.076], [4.131, 0.284, 15.365], [0.358, 5.767, 5.821], [1.664, 1.904, 10.142], [0.747, 9.886, 9.804], [5.62, 6.753, 7.283], [9.351, 6.058, 8.346], [0.328, 1.825, 12.306], [8.981, 5.056, 9.546], [4.083, 9.208, 5.806], [5.18, 3.782, 12.293], [7.916, 3.181, 15.989], [9.804, 0.37, 7.04], [9.749, 7.397, 9.221], [4.896, 7.964, 5.081], [0.142, 5.61, 7.442], [4.504, 1.344, 7.804], [7.53, 7.926, 13.974], [0.465, 4.046, 14.28], [0.369, 1.413, 7.744], [4.37, 0.25, 5.382], [5.17, 3.989, 10.698], [9.456, 5.36, 5.085], [4.242, 9.037, 11.571], [3.315, 7.041, 8.387], [1.601, 5.651, 11.524], [5.623, 9.27, 10.676], [8.207, 6.273, 7.232], [3.06, 4.377, 6.14], [7.349, 2.369, 6.829], [6.541, 0.066, 15.994], [9.823, 5.208, 23.863], [6.326, 8.015, 23.918], [6.089, 7.706, 18.645], [1.076, 9.166, 23.487], [9.825, 10.458, 23.864], [8.073, 3.916, 23.492], [4.638, 3.724, 18.062], [1.075, 7.696, 22.097], [1.073, 5.172, 21.905], [2.823, 5.208, 23.858], [1.384, 1.128, 18.066], [4.562, 1.233, 18.218], [2.825, 1.333, 22.388], [8.262, 1.024, 12.423], [8.076, 9.165, 23.491], [6.321, 2.766, 23.919], [6.324, 1.329, 22.394], [1.074, 3.916, 23.486], [8.072, 2.445, 22.105], [6.361, 1.259, 20.194], [2.825, 6.582, 22.388], [9.566, 5.134, 13.634], [4.583, 10.422, 21.906], [9.785, 6.343, 20.331], [2.825, 8.018, 23.914], [4.58, 5.173, 21.907], [4.575, 3.916, 23.489], [7.461, 0.83, 17.912], [2.88, 6.242, 20.218], [0.888, 5.174, 19.803], [8.075, 7.695, 22.102], [4.266, 8.741, 18.922], [7.6, 3.873, 17.475], [8.073, 5.169, 21.908], [4.466, 5.006, 16.378], [4.567, 5.041, 19.818], [8.209, 5.161, 19.567], [4.577, 7.697, 22.1], [9.822, 1.33, 22.391], [1.141, 6.134, 18.107], [6.424, 8.766, 16.921], [2.741, 8.754, 16.528], [9.727, 9.907, 18.475], [8.074, 10.42, 21.909], [6.326, 2.528, 18.394], [6.324, 5.206, 23.866], [9.789, 1.067, 20.346], [4.555, 6.312, 18.19], [2.843, 6.052, 16.173], [1.073, 10.422, 21.904], [8.179, 0.041, 19.632], [9.828, 8.018, 23.914], [4.731, 10.414, 19.823], [4.578, 9.166, 23.489], [1.072, 2.445, 22.097], [0.945, 10.427, 19.688], [6.061, 6.022, 15.796], [1.62, 8.696, 19.244], [9.85, 4.077, 19.188], [6.326, 6.58, 22.392], [4.575, 2.447, 22.099], [9.824, 6.581, 22.39], [6.325, 10.456, 23.867], [2.826, 10.459, 23.857], [6.558, 2.173, 15.98], [2.822, 2.768, 23.912], [6.314, 0.192, 13.987], [2.7, 7.495, 18.074], [2.871, 0.89, 20.177], [9.825, 2.768, 23.916], [6.62, 9.226, 19.824], [6.095, 5.387, 13.62], [2.885, 8.917, 13.76], [2.558, 6.906, 12.021], [9.738, 9.414, 12.971], [7.891, 4.158, 14.673], [7.866, 9.619, 13.234], [2.383, 3.274, 16.827], [4.716, 1.972, 13.779], [0.969, 4.923, 16.158], [2.586, 3.673, 19.633], [10.147, 0.515, 16.51], [2.877, 2.34, 18.316], [1.404, 10.496, 15.06], [4.641, 3.855, 14.806], [9.755, 6.232, 15.286], [7.8, 6.626, 18.217], [7.908, 7.249, 15.986], [1.148, 10.2, 12.879], [4.83, 7.03, 13.287], [0.164, 5.924, 12.136], [6.142, 6.401, 20.275], [6.484, 3.934, 19.833]]}, "structure_after_r2SCAN": {"cell_angstrom": [10.5, 10.5, 29.0], "elements": "Si Si Si O O O O O Si O O O O O O O O O Si O Si O O O Si O O O O O Si O Si O O Si Si O Si Si Si O O O Si O O O Si O O Si O Si Si O O O O O O O O Si O O O Si Si O Si Si Hf O O Hf Hf O Hf O O O O O O Hf O Hf O Hf Hf O O Hf Hf O O O O Hf O O Hf O O O O Hf Hf Hf O Hf O O O O O Hf O O O O O Hf O Hf Hf O Hf O O O Hf O Hf O O O O O Hf O O O Y O O O O Ta O Y Y O Y Ta O O O O Y Y O O O O", "tags": "1010001100100101101101001010101101011000111101100110110100011001010110001221222122211212222212121222111211211122111121211121212211112222212111211111111111111111111111", "positions_angstrom": [[3.58, 8.04, 12.539], [5.356, 6.507, 5.7], [5.504, 1.591, 9.026], [4.18, 5.397, 5.539], [1.628, 4.806, 5.468], [1.114, 8.47, 7.634], [4.087, 5.124, 10.056], [1.914, 4.184, 11.774], [8.049, 5.33, 5.912], [6.78, 2.412, 8.365], [9.015, 2.366, 15.797], [6.089, 2.103, 5.848], [2.906, 4.525, 7.764], [8.176, 9.928, 15.283], [0.042, 10.028, 5.836], [8.699, 3.439, 11.51], [6.59, 4.494, 10.034], [6.75, 5.894, 5.107], [2.955, 5.578, 8.984], [6.908, 9.147, 11.522], [1.043, 8.726, 6.042], [5.575, 8.073, 9.549], [2.514, 9.02, 5.483], [9.442, 9.755, 8.168], [0.473, 1.062, 9.38], [4.476, 9.098, 7.386], [1.577, 5.748, 9.805], [7.927, 3.803, 6.42], [2.763, 1.732, 12.534], [8.487, 1.21, 6.617], [8.019, 4.707, 10.741], [9.534, 1.422, 10.044], [0.017, 8.71, 8.792], [7.811, 5.7, 11.988], [3.513, 2.834, 5.826], [2.745, 9.921, 15.101], [9.204, 1.915, 11.569], [0.571, 7.324, 5.382], [4.574, 1.642, 6.2], [4.758, 7.742, 8.22], [1.7, 2.59, 11.683], [5.736, 0.208, 9.821], [4.775, 2.574, 10.064], [4.05, 0.391, 15.206], [0.358, 5.767, 5.821], [1.608, 1.964, 10.132], [0.734, 9.899, 9.826], [5.62, 6.753, 7.283], [9.351, 6.058, 8.346], [0.242, 1.941, 12.258], [9.001, 5.006, 9.492], [4.083, 9.208, 5.806], [5.257, 3.895, 12.2], [7.678, 3.25, 15.695], [9.804, 0.37, 7.04], [9.736, 7.403, 9.216], [4.896, 7.964, 5.081], [0.142, 5.61, 7.442], [4.504, 1.344, 7.804], [7.516, 7.776, 13.758], [0.209, 4.255, 14.09], [0.369, 1.413, 7.744], [4.37, 0.25, 5.382], [5.154, 4.042, 10.608], [9.456, 5.36, 5.085], [4.174, 9.133, 11.442], [3.315, 7.041, 8.387], [1.492, 5.768, 11.437], [5.598, 9.296, 10.62], [8.207, 6.273, 7.232], [3.06, 4.377, 6.14], [7.349, 2.369, 6.829], [6.257, 0.164, 15.77], [9.529, 5.4, 23.609], [6.032, 8.207, 23.665], [5.814, 7.884, 18.438], [0.782, 9.358, 23.234], [9.531, 10.65, 23.61], [7.78, 4.107, 23.238], [4.353, 3.916, 17.819], [0.781, 7.888, 21.843], [0.779, 5.364, 21.651], [2.529, 5.4, 23.605], [1.096, 1.288, 17.81], [4.256, 1.419, 17.969], [2.531, 1.524, 22.135], [8.251, 0.982, 12.394], [7.783, 9.357, 23.238], [6.028, 2.957, 23.666], [6.03, 1.521, 22.14], [0.78, 4.108, 23.233], [7.778, 2.636, 21.852], [6.065, 1.458, 19.943], [2.531, 6.774, 22.135], [9.373, 5.447, 13.515], [4.289, 10.613, 21.652], [9.508, 6.546, 20.08], [2.532, 8.21, 23.66], [4.286, 5.364, 21.653], [4.281, 4.108, 23.235], [7.092, 0.985, 17.643], [2.595, 6.44, 19.964], [0.598, 5.352, 19.556], [7.781, 7.887, 21.849], [3.98, 8.902, 18.756], [7.335, 3.913, 17.178], [7.78, 5.361, 21.655], [4.323, 5.276, 16.16], [4.281, 5.218, 19.576], [7.933, 5.354, 19.383], [4.283, 7.888, 21.847], [9.528, 1.522, 22.138], [0.893, 6.3, 17.866], [6.117, 8.903, 16.718], [2.539, 8.967, 16.355], [9.413, 10.08, 18.212], [7.78, 10.612, 21.655], [6.023, 2.712, 18.161], [6.03, 5.398, 23.612], [9.486, 1.257, 20.085], [4.304, 6.5, 17.987], [2.668, 6.285, 15.96], [0.779, 10.613, 21.651], [7.877, 0.23, 19.362], [9.534, 8.209, 23.661], [4.438, 10.605, 19.578], [4.284, 9.358, 23.236], [0.778, 2.637, 21.844], [0.645, 10.626, 19.44], [5.944, 6.24, 15.654], [1.302, 8.897, 18.971], [9.549, 4.256, 18.986], [6.032, 6.771, 22.139], [4.281, 2.638, 21.846], [9.53, 6.773, 22.137], [6.031, 10.648, 23.614], [2.532, 10.65, 23.604], [6.298, 2.283, 15.537], [2.529, 2.96, 23.659], [6.213, 0.124, 13.778], [2.436, 7.68, 17.879], [2.574, 1.079, 19.929], [9.531, 2.959, 23.662], [6.334, 9.422, 19.593], [6.05, 5.64, 13.484], [2.77, 9.068, 13.602], [2.447, 7.045, 11.895], [9.714, 9.399, 12.952], [7.748, 4.334, 14.476], [7.82, 9.573, 13.159], [2.112, 3.39, 16.547], [4.672, 2.219, 13.656], [0.838, 5.136, 15.917], [2.284, 3.86, 19.371], [9.975, 0.566, 16.205], [2.585, 2.516, 18.061], [1.305, 10.69, 14.821], [4.458, 4.116, 14.612], [9.638, 6.463, 15.209], [7.542, 6.804, 18.035], [7.815, 7.534, 15.889], [1.053, 10.266, 12.646], [4.688, 7.196, 13.222], [0.051, 6.09, 12.002], [5.864, 6.57, 20.05], [6.199, 4.121, 19.579]]}, "run_times": ["melt and quench of 2 cells with the learned potential PET-MAD, 64 runs (166 atoms): 3,038 to 5,411 s each on 4 vCPUs (AMD EPYC).", "r²SCAN relaxation, 128 runs (166 atoms): 117 to 782 s each on 16 vCPUs (AMD EPYC, Intel Xeon).", "HSE06 single point, 4 runs (166 atoms): 373 to 841 s each on 16 vCPUs (AMD EPYC, Intel Xeon)."]}